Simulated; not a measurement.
{"formula": "LaNi2In5", "space_group": "Immm", "property": "electric field gradients and quadrupole couplings", "method": {"name": "r²SCAN", "program": "our DFT code", "known_error": "In our tests on 74 crystals, 83 quadrupole couplings of various elements lay typically 10% from the measured ones, and within 25% four times in five, though small ones can be far off."}, "notes": ["The gradients are for atoms at rest. Vzz is the tensor's principal value of largest size. A coupling is the size of eQVzz/h, for the isotope's tabulated quadrupole moment Q (Stone, IAEA, INDC(NDS)-0833, 2021). A site's number counts its element's sites in the structure's order.", "Spin–orbit coupling is left out, which can move the gradients at and beside In. In our tests it moved some heavy elements' by next to nothing, and Bi's in Bi₂Se₃ by over half.", "The gradient at Ni is less sure than the known error says. In our repeats of gradients over 0.3 × 10²¹ V/m² that passed our other checks, our DFT code's and VASP's sizes differed by over a quarter at 17 of 48 sites of Ni and 12 of 44 of Ir, against 4% of all others."], "caution": "Some of these results are doubtful; see the notes after them.", "structure": {"cell": {"a": 4.319, "b": 7.638, "c": 10.42}, "sites": [["La", "2a", 0, 0, 0], ["Ni", "4j", 0.5, 0, 0.2595], ["In", "2d", 0.5, 0, 0.5], ["In", "8l", 0, 0.1966, 0.3432]], "relaxed_in": "r²SCAN", "starting_structure": "a calculated one from the Open Quantum Materials Database"}, "values": {"sites": {"La": {"Vzz_1e21_V_per_m2": 9.15, "asymmetry": 0.17, "isotope": "139La", "quadrupole_coupling_size_MHz": 45.6, "highest_NQR_line_MHz": 9.74}, "Ni": {"Vzz_1e21_V_per_m2": 0.56, "asymmetry": 0.86, "isotope": "61Ni", "quadrupole_coupling_size_MHz": 2.17, "highest_NQR_line_MHz": 1.22}, "In1": {"Vzz_1e21_V_per_m2": -19.5, "asymmetry": 0.12, "Vzz_axis": "along c (towards a neighbouring Ni)", "isotope": "115In", "quadrupole_coupling_size_MHz": 364, "highest_NQR_line_MHz": 60.6}, "In2": {"Vzz_1e21_V_per_m2": -8.98, "asymmetry": 0.78, "Vzz_axis": "along b", "isotope": "115In", "quadrupole_coupling_size_MHz": 168, "highest_NQR_line_MHz": 26.5}}}, "ground_state": {"method": "r²SCAN", "program": "our DFT code", "energy_above_hull_meV_per_atom": 41, "magnetic_order": "none"}, "notes_on_the_results": {"notes": ["By Löwdin's projections, In1's p orbital along the axis of Vzz holds 0.84 electrons, and the two across it 0.65 each on average; In2's p orbital along the axis of Vzz holds 0.81 electrons, and the two across it 0.71 each on average. These counts move charge from anions to cations, so they compare only between sites with like neighbours, and to about 0.03 electron. In our tests an imbalance of under 0.2 electron followed the gradient poorly.", "At La and Ni, a coarser mesh of k-points may change the gradient by up to a quarter, or by 0.04 × 10²¹ V/m² where it is small.", "Where the asymmetry is near 1, Vzz's sign and axis say little."]}, "run_times": {"this_property": ["Our DFT code, r²SCAN single point with electric field gradients, 2 runs (8 atoms): 13 s (1,080 k-points) and 24 s (2,304 k-points) on 16 vCPUs (AMD EPYC).", "Our DFT code, r²SCAN single point (8 atoms, 540 k-points): 32 s on 4 vCPUs (AMD EPYC).", "Together these used 12 vCPU-minutes."]}}